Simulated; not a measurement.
{"formula": "Sr2PdH6", "space_group": "I4/mmm", "property": "orbital make-up of the electronic states", "method": {"name": "r²SCAN, with Löwdin's projections of the states", "program": "our DFT code", "known_error": "In our tests on 61 crystals, our DFT code and VASP agreed within 0.05 eV on a centre and 1 point on a share nine times in ten, but another choice of orbitals often changes a share by 10 to 60% of itself, and typically moves a centre by 0.1 eV, or by 0.3 for an early metal's d and 0.7 for a metal's p."}, "notes": ["Our DFT code projects the states on free atoms' orbitals, made orthogonal by Löwdin's method, and our own script averages over energy, so counts and shares are approximate.", "A shell's centre is the mean energy of the middle 80% of its filled states, over all its element's atoms, and its marks are the means around their 10% and 90% points. Its count includes its share of the bonds, so a formally empty shell has one too.", "Energies are from the Fermi level, and states are counted down to −12 eV. A shell may have gaps between its marks, so its centre is a mean and needn't be a level. Weight in a distant band can pull a mark far out, and the centre too.", "Densities of states are of both spins, and are converged to about 5%, except beside narrow peaks and in dips. Those at the Fermi level are averaged over about 0.1 eV, so beside a steep edge they take in its tail.", "The rest of the states lies in shells that aren't named, such as most elements' outer s, or in no orbital, as between the atoms. Most metals' empty p shells aren't projected on, so their neighbours' counts and shares take in part of that weight.", "The empty d shell of Sr is projected on for the shares, and not for the counts.", "The d shell of Sr is wide enough to take in part of the neighbours' states, so its weight at the Fermi level can be too high."], "caution": "The crystal's structure or ground state is in some doubt; see the notes after the results.", "structure": {"cell": {"a": 3.831, "c": 14.209}, "sites": [["Sr", "4e", 0, 0, 0.353], ["Pd", "2a", 0, 0, 0], ["H", "4c", 0, 0.5, 0], ["H", "4d", 0, 0.5, 0.25], ["H", "4e", 0, 0, 0.1172]], "relaxed_in": "r²SCAN", "starting_structure": "a calculated one, made by putting other elements into a structure from the Materials Project or the Crystallography Open Database and relaxing it with the learned potential PET-OMat"}, "values": {"filled_shells": {"Pd 4d": {"electrons_per_atom": 9.2, "centre_eV": -4.16, "lower_mark_eV": -6.6, "upper_mark_eV": -2.7}, "H 1s": {"electrons_per_atom": 1.4, "centre_eV": -4.07, "lower_mark_eV": -6.9, "upper_mark_eV": -2.1}}, "states_at_the_fermi_level_per_eV_per_atom": 0.067, "mean_states_per_eV_per_atom_in_ranges_from_the_fermi_level": {"−1.5 to 0 eV": 0.066, "−0.3 to 0 eV": 0.067, "0 to 0.3 eV": 0.069, "0 to 1.5 eV": 0.093}, "shares_at_the_fermi_level_percent": {"H 1s": 33, "Pd 4d": 32, "Sr 4d": 27, "the rest": 7}, "states_at_the_fermi_level_per_eV_per_atom_of_its_element": {"Sr 4d": 0.082, "Pd 4d": 0.19, "H 1s": 0.033}}, "ground_state": {"method": "r²SCAN", "program": "our DFT code", "energy_above_hull_meV_per_atom": 13, "magnetic_order": "none"}, "notes_on_the_results": {"notes": ["Within 1.5 eV of the Fermi level the density of states, per eV and atom and averaged over about 0.1 eV, is highest (0.11) at +1.25 eV. Within 1.5 eV of the Fermi level it is lowest (0.064) at −1.10 eV.", "The remaining notes are on the crystal's structure and ground state.", "The crystal lies 13 meV per atom above another structure of this formula, one built by analogy with a form of Sr₂PtH₆, in space group Cmce."]}, "run_times": {"this_property": ["Our DFT code, r²SCAN single point with density of states, 2 runs (9 atoms, 10×10×10 k-mesh, 18×18×18 k-mesh for the density of states): 17 to 28 s each on 16 vCPUs (Intel Xeon).", "Of these, the runs added for the analysis of the shells (methods run: r²SCAN) used 7.5 vCPU-minutes.", "Of these, the runs added for the analysis of the Fermi level (methods run: r²SCAN) used 4.5 vCPU-minutes.", "A calculation may also rest on runs that weren't added for it."]}}